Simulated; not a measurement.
{"formula": "Ti5Co6In", "space_group": "Cmmm", "property": "orbital make-up of the electronic states", "method": {"name": "r²SCAN, with Löwdin's projections of the states", "program": "our DFT code", "known_error": "In our tests on 61 crystals, our DFT code and VASP agreed within 0.05 eV on a centre and 1 point on a share nine times in ten, but another choice of orbitals often changes a share by 10 to 60% of itself, and typically moves a centre by 0.1 eV, or by 0.3 for an early metal's d and 0.7 for a metal's p."}, "notes": ["Our DFT code projects the states on free atoms' orbitals, made orthogonal by Löwdin's method, and our own script averages over energy, so counts and shares are approximate.", "A shell's centre is the mean energy of the middle 80% of its filled states, over all its element's atoms, and its marks are the means around their 10% and 90% points. Its count includes its share of the bonds, so a formally empty shell has one too.", "Energies are from the Fermi level, and states are counted down to −12 eV, or −17 for Ti 3d, In 5s and In 5p. A shell may have gaps between its marks, so its centre is a mean and needn't be a level. Weight in a distant band can pull a mark far out, and the centre too.", "Densities of states are of both spins, and are converged to about 5%, except beside narrow peaks and in dips. Those at the Fermi level are averaged over about 0.1 eV, so beside a steep edge they take in its tail.", "The rest of the states lies in shells that aren't named, such as most elements' outer s, or in no orbital, as between the atoms. Most metals' empty p shells aren't projected on, so their neighbours' counts and shares take in part of that weight.", "These states are calculated without spin–orbit coupling, which would split In 5p.", "The remaining notes are on the crystal's structure and ground state.", "r²SCAN puts the magnetic metals Cr, Fe and Co too low in energy beside many of their compounds, so one that has been made can seem unstable, most of all where that element is among its competing phases.", "r²SCAN can give a metal moments that are too large, or that the real one lacks, and can choose the wrong order."], "values": {"filled_shells": {"Ti 3d": {"electrons_per_atom": 2.9, "centre_eV": -2.3, "lower_mark_eV": -4.1, "upper_mark_eV": -0.7}, "Co 3d": {"electrons_per_atom": 7.8, "centre_eV": -2.43, "lower_mark_eV": -3.8, "upper_mark_eV": -1.2}, "In 5s": {"electrons_per_atom": 1.2, "centre_eV": -6.91, "lower_mark_eV": -8.5, "upper_mark_eV": -2.7}, "In 5p": {"electrons_per_atom": 2.9, "centre_eV": -3.43, "lower_mark_eV": -5.8, "upper_mark_eV": -0.8}}, "states_at_the_fermi_level_per_eV_per_atom": 0.36, "mean_states_per_eV_per_atom_in_ranges_from_the_fermi_level": {"−1.5 to 0 eV": 0.84, "−0.3 to 0 eV": 0.32, "0 to 0.3 eV": 0.38, "0 to 1.5 eV": 1.13}, "shares_at_the_fermi_level_percent": {"Ti 3d": 57, "Co 3d": 19, "In 5p": 6, "the rest": 18}, "states_at_the_fermi_level_per_eV_per_atom_of_its_element": {"Ti 3d": 0.48, "Co 3d": 0.14, "In 5s": 0.012, "In 5p": 0.24}}, "structure": {"cell": {"a": 4.243, "b": 12.759, "c": 6.019}, "sites": [["Ti", "2a", 0, 0, 0], ["Ti", "4i", 0, 0.3326, 0], ["Ti", "4j", 0, 0.3359, 0.5], ["Co", "4l", 0, 0.5, 0.2311], ["Co", "8n", 0, 0.1738, 0.2445], ["In", "2d", 0, 0, 0.5]], "relaxed_in": "r²SCAN", "starting_structure": "a calculated one from the Alexandria database"}, "ground_state": {"method": "r²SCAN", "program": "our DFT code", "energy_above_hull_meV_per_atom": 3, "magnetic_order": "ferromagnetic"}, "notes_on_the_results": {"notes": ["Within 1.5 eV of the Fermi level the density of states, per eV and atom and averaged over about 0.1 eV, is highest (2.12) at +1.15 eV. Within 1.5 eV of the Fermi level it is lowest (0.31) at −0.15 eV."]}, "run_times": {"this_property": ["Our DFT code, r²SCAN single point with density of states (12 atoms, 486 k-points, 2,816-point k-mesh for the density of states, spin-polarised): 2.0 min on 16 vCPUs (AMD EPYC)."]}}